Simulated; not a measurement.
{"formula": "BaMn2Ru4O11", "space_group": "C2/c", "property": "plasma frequency and Fermi velocity", "method": {"name": "r²SCAN+U (U = 1.7 eV on Mn)", "program": "The DFT code and BoltzTraP2 26.3.1", "known_error": "In our tests on 28 metals, its plasma frequencies missed the measured ones by 13% in the median and were mostly too high, most of all in the magnets Fe and FeSn, at 1.7 and 2.6 times the measured."}, "notes": ["BoltzTraP2 interpolated the bands from 1003 irreducible k-points. The sums over the Fermi surface are at 300 K, without spin–orbit coupling. The plasma frequency is Drude's, unscreened. All electrons are taken to have one mean free path λ, which isn't calculated. Correlations that make electrons heavier are left out.", "These figures depend on the U, and this method can leave a real Mott insulator metallic.", "These are the figures of the magnetic order that is given, and can change much with that order.", "The remaining notes are on the crystal's structure and ground state.", "r²SCAN+U can choose the wrong magnetic order, or give one to a crystal that really has none."], "caution": "The crystal's structure or ground state is in some doubt; see the notes after the results.", "structure": {"cell": {"a": 5.977, "b": 10.226, "c": 13.542, "beta": 89.6}, "sites": [["Ba", "4e", 0, 0.8341, 0.25], ["Mn", "4c", 0.25, 0.25, 0], ["Mn", "4e", 0, 0.1671, 0.25], ["Ru", "4a", 0, 0, 0], ["Ru", "4d", 0.25, 0.25, 0.5], ["Ru", "8f", 0.0027, 0.4981, 0.6488], ["O", "4e", 0, 0.3569, 0.25], ["O", "8f", 0.0006, 0.3288, 0.5813], ["O", "8f", -0.0024, 0.1688, 0.4192], ["O", "8f", 0.2159, 0.4252, 0.7511], ["O", "8f", 0.2444, 0.0835, 0.9189], ["O", "8f", 0.2542, 0.4158, 0.4198]], "relaxed_in": "r²SCAN+U (U = 1.7 eV on Mn)", "starting_structure": "a calculated one from the Materials Project"}, "values": {"plasma_frequency_eV": 1.11, "rms_fermi_velocity_1e5_m_per_s": 1.37, "resistivity_times_mean_free_path_1e-16_ohm_m2": 59.9, "lowest_plasma_frequency_eV": 0.87, "highest_plasma_frequency_eV": 1.31, "resistivity_times_mean_free_path_along_best_axis_1e-16_ohm_m2": 45.9, "resistivity_times_mean_free_path_along_worst_axis_1e-16_ohm_m2": 85.6, "spin_polarisation_of_current_percent": 100}, "ground_state": {"method": "r²SCAN+U", "program": "dft", "energy_above_hull_meV_per_atom": 4, "magnetic_order": "ferrimagnetic", "kind_of_order_is_decided_in_this_method": false}, "notes_on_the_results": {"notes": ["The plasma frequency is 1.31 eV at 27° from the normal to the bc plane, 1.11 along b and 0.87 at 3° from [101], with a root mean square of 1.11.", "The resistivity times λ is 45.9 × 10⁻¹⁶ Ω m² at 23° from the normal to the bc plane, 60.1 along b and 85.6 along [101], with a harmonic mean of 59.9.", "The mean plasma frequency is 1.11 eV for the majority spin and 0.00 eV for the minority spin, which add in squares. In these sums the two spins have 0.29 and 0.00 states per eV and atom. With one relaxation time, the current's spin polarisation is 100%, in favour of the majority spin.", "The remaining notes are on the crystal's structure and ground state.", "The crystal comes out as a metal with its U, which suits insulators: a U favours moments, and an order of charges or orbitals that would open a gap can be missed.", "The ground state leaves out spin–orbit coupling, which is strong on Ru, and can change or remove the moments, and with them the order and any gap."]}, "run_times": {"this_property": ["r²SCAN+U single point with band energies, 10 runs (36 atoms, 252 k-points, spin-polarised): from 93 s (bands at 57 k-points) to 4.9 min (bands at 320 k-points) on 16 vCPUs (AMD EPYC), summing to 35 min.", "BoltzTraP2, band interpolation and Boltzmann transport, 4 runs (36 atoms, 17 bands): from 4 s (57 irreducible k-points) to 9 s (1,003 irreducible k-points) on 4 vCPUs (AMD EPYC), summing to 25 s.", "Together these used 9.4 vCPU-hours."]}}